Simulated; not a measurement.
{"formula": "LiAuBr2", "space_group": "R-3m", "property": "spin–orbit splittings at the band edges", "method": {"name": "r²SCAN with spin–orbit coupling", "program": "dft", "known_error": "In our tests on 11 semiconductors with no atom heavier than tellurium, r²SCAN's split-off energies were typically 5% under the measured ones (in Carrier and Wei, arXiv:cond-mat/0403409), while its gaps are usually too narrow, and its spin splittings have had only one test against measurement (Sakano et al., arXiv:1205.3005)."}, "notes": ["The bands, and so the gap, were made self-consistent with spin–orbit coupling, with no atom moved.", "The crystal has an inversion, which with time reversal keeps every level twofold, so no band's spins are split.", "Coordinates of k are in the reciprocal axes of the conventional cell.", "The remaining notes are on the crystal's structure and ground state.", "In our tests on compounds of Rh, Ir, Pd, Pt or Au with oxygen or a halogen, the gap in r²SCAN+rVV10 was typically 30 to 50% narrower than HSE06's, which may itself be too wide.", "With spin–orbit coupling a gap in r²SCAN+rVV10 is usually too narrow, so it needn't be nearer the real one than the gap without."], "structure": {"cell": {"a": 3.886, "c": 23.036}, "sites": [["Li", "3a", 0, 0, 0], ["Au", "3b", 0, 0, 0.5], ["Br", "6c", 0, 0, 0.3955]], "relaxed_in": "r²SCAN+rVV10", "starting_structure": "a calculated one from the Alexandria database"}, "values": {"r²SCAN_gap_without_the_coupling_eV": 2.8, "r²SCAN_gap_with_the_coupling_eV": 2.55, "valence_top_at": "zone-boundary point k = (0, 0, 1.5)", "conduction_bottom_at": "Γ", "valence_spin_splitting_meV": 0, "valence_spin_splitting_coefficient_α_eV_Å": 0, "conduction_spin_splitting_meV": 0, "conduction_spin_splitting_coefficient_α_eV_Å": 0}, "ground_state": {"method": "r²SCAN+rVV10", "program": "dft", "energy_above_hull_meV_per_atom": 85, "magnetic_order": "none"}, "notes_on_the_results": {"notes": ["Without the coupling, neither edge is a threefold level that lies clear of the other bands, so no split-off energy is given."]}, "run_times": {"this_property": ["r²SCAN single point, 2 runs (4 atoms): 4 s (100 k-points) and 9 s (400 k-points) on 4 vCPUs (Intel Xeon).", "r²SCAN single point with band energies, 3 runs (4 atoms, 100 k-points): from 4 s (bands at 12 k-points) to 6 s (bands at 81 k-points) on 4 vCPUs (Intel Xeon), summing to 15 s.", "r²SCAN+SOC single point with band energies (4 atoms, 100 k-points, with a search for the band edges over many further k-points): 6 s on 16 vCPUs (Intel Xeon).", "Together these used 3.5 vCPU-minutes."]}}